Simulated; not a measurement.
{"formula": "Ba5SnTe6", "space_group": "C2/m", "property": "point defect", "of": {"defect": "F on Te's site", "site": ["Te", "8j", 0.2403, 0.34, 0.7414]}, "method": {"name": "r²SCAN+rVV10 supercell at one k-point, searched from several starting structures in PBEsol, corrected for its size, and set against HSE06's band edges", "program": "VASP 6.6.1, with our DFT code for the band edges and the permittivity, and pydefect 0.10.1 for the correction"}, "notes": ["Charges from +1 to −1 were calculated, in a supercell of 48 atoms whose images lie 12.9 Å apart. There, at one mean-value k-point, away from Γ, VASP relaxed 13 defect structures with PBEsol, and then, with r²SCAN+rVV10, the best at each charge that the defect held. A relaxation stops, often at its first step in the second functional, once it is predicted to gain under 4 meV more in the first or 8 meV in the second, and that gain is counted. One that runs out of steps may have up to 50 meV left. The size correction (after Kumagai and Oba) uses a static permittivity of 24 to 33 by axis. Of two sites it is on the one that is lowest at a charge of +1, by 0.02 eV in PBEsol. Its other charges were started only there, and on another site its levels may differ.", "F₂ is taken as no richer than at 1000 K and 1 bar, and all else is at 0 K.", "The remaining notes are on the crystal's structure and ground state.", "The gap in r²SCAN+rVV10 is typically 20 to 30% too narrow, by our tests.", "With spin–orbit coupling a gap in r²SCAN+rVV10 is usually too narrow, so it needn't be nearer the real one than the gap without."], "caution": "Some of these results are doubtful; see the notes after them.", "values": {"host_band_gap_eV": 2.3, "stable_charges": [1, 0, -1], "transition_levels": [{"charges": "+1/0", "above_valence_band_eV": 1.95, "below_conduction_band_eV": 0.35}, {"charges": "0/-1", "above_valence_band_eV": 2.13, "below_conduction_band_eV": 0.16}], "formation_energy_with_fermi_level_at_valence_band_top_eV": {"+1": 0.26, "0": 2.21, "-1": 4.35}, "formation_energy_with_fermi_level_in_mid_gap_eV": 1.41, "growth_for_these_energies": {"favours_the_defect": "most", "chemical_potentials_from_elements_at_0_K_eV": {"F": -4.55, "Te": -0.57}, "in_equilibrium_with": ["the phases into which the crystal would decompose, in its place", "elemental Sn", "solid BaTe from the Materials Project", "solid SnTe from the Materials Project", "solid Ba₂TeF₂ from Alexandria"]}, "unpaired_electrons": {"+1": 0, "0": 1, "-1": 0}, "capture_of_a_carrier": {"charge_before": 0, "captures": "hole", "zero_phonon_line_eV": 1.95, "relaxation_energy_eV": 0.86, "mean_phonon_energy_meV": 10, "huang_rhys_factor": 86.1, "classical_barrier_to_nonradiative_capture_eV": 0.35, "emission_peak_if_radiative_eV": 1.09, "emission_width_at_300_K_eV": 0.5}}, "structure": {"cell": {"a": 8.472, "b": 14.67, "c": 8.472, "beta": 109.51}, "sites": [["Ba", "2a", 0, 0, 0], ["Ba", "4g", 0, 0.3315, 0], ["Ba", "4h", 0, 0.1661, 0.5], ["Sn", "2d", 0, 0.5, 0.5], ["Te", "4i", 0.2618, 0, 0.7429], ["Te", "8j", 0.2403, 0.34, 0.7414]], "relaxed_in": "r²SCAN+rVV10", "starting_structure": "a calculated one from the Alexandria database"}, "ground_state": {"method": "r²SCAN+rVV10", "program": "our DFT code", "energy_above_hull_meV_per_atom": 37, "magnetic_order": "none"}, "notes_on_the_results": {"notes": ["Aligned by the mean electrostatic potential, HSE06's valence-band top lies 0.21 eV below r²SCAN+rVV10's, and its conduction-band bottom 0.16 eV above r²SCAN+rVV10's, whose gap is 1.93 eV with the supercell's settings. These values leave out spin–orbit coupling, which narrows the ground state's gap by 0.13 eV. Unless it is said below, a deep level stays put while those edges move, so its depth changes by that edge's shift.", "At a charge of +1, it has 3 Ba at 2.68 Å, where Te had 1 Sn at 3.33 Å and 5 Ba at 3.45 to 3.57 Å (of which 2 Ba are now 4.51 to 4.55 Å away and 1 Sn is now 4.75 Å away), and lies 1.5 Å off the site. At a charge of 0, with one unpaired electron and 68% of the atoms' spin on one Sn, it has 3 Ba at 2.61 to 2.66 Å, where Te had 1 Sn at 3.33 Å and 5 Ba at 3.45 to 3.57 Å (of which 2 Ba are now 4.57 to 4.59 Å away and 1 Sn is now 4.46 Å away), and lies 1.7 Å off the site. At a charge of −1, it has 3 Ba at 2.58 to 2.62 Å, where Te had 1 Sn at 3.33 Å and 5 Ba at 3.45 to 3.57 Å (of which 2 Ba are now 4.62 to 4.69 Å away and 1 Sn is now 4.42 Å away), and lies 1.8 Å off the site.", "These energies put the crystal 37 meV per atom above its competing phases of other formulas, so it is taken as level with them, which narrows the chemical potentials' range or fixes them.", "At a charge of 0 the defect can capture a hole from the valence-band top, which frees 1.95 eV. The atoms then move, by 7.4 amu^½ Å in mass-weighted distance, and give 0.86 eV to phonons, so the emission peaks at 1.09 eV. Of that relaxation, 0.17 eV is the correction for the cell's size, mostly for the ions' polarisation beyond it. The motion and its forces are only those within the cell. By the forces that set off that motion, the phonons' mean energy is 10 meV, and so the Huang–Rhys factor is 86. That makes the band 0.22 eV wide at half its height in the cold, and 0.50 eV at 300 K. The two states' parabolas cross 0.35 eV up, which is the classical barrier to capture without light. Any error in HSE06's gap passes into these energies. Stiff modes rule the phonons' mean energy, so the Huang–Rhys factor is a lower bound. The hole is taken from its band's edge, though by this method it first traps itself in this crystal, by perhaps 0.27 eV, which would lower the zero-phonon line by as much. In our tests in GaN, this method's emission peaks were 0.15 to 0.9 eV too low.", "At a charge of −1 the extra electrons spread widely from each of the search's usual starting structures that settled in PBEsol, whose conduction band lies too low. So four distorted starting structures were relaxed again at a k-point where that band lies 0.37 eV higher. The lowest structure that kept those electrons localised was relaxed in r²SCAN+rVV10 at the usual k-point, and kept them there too.", "The charge 0 is stable by only 0.09 eV, which is within this method's error, so it may not be stable at all. Only the nearest neighbours are listed, so longer bonds may be left out."], "on_the_method": {"known_error": "Twenty donors' levels were 0.15 eV from measured ones on average, but the seven deeper than 0.1 eV were 0.4 off and the worst 1.4; formation energies were 0.5 eV off for Schottky and Frenkel pairs, nearly all in halides, and a like calculation of neutral oxygen vacancies was 0.8 eV off."}}, "run_times": {"this_property": ["Our DFT code, r²SCAN single point, 2 runs (12 atoms): 12 s (3×3×3 k-mesh) and 26 s (84 k-points) on 4 vCPUs (AMD EPYC).", "Our DFT code, r²SCAN single point with band energies, 2 runs (12 atoms, 3×3×3 k-mesh): 12 s (bands at 37 k-points) and 16 s (bands at 52 k-points) on 16 vCPUs (AMD EPYC).", "Our DFT code, r²SCAN single point with band energies (12 atoms, 3×3×3 k-mesh, bands at 10 k-points): 16 s on 4 vCPUs (AMD EPYC).", "Our DFT code, HSE06 single point with band energies, 2 runs (12 atoms, 3×3×3 k-mesh): 2.9 min (bands at 1 k-point) and 3.9 min (bands at 4 k-points) on 16 vCPUs (AMD EPYC).", "Our DFT code, r²SCAN single point with band energies (12 atoms, 36 k-points, bands at 4 k-points): 23 s on 4 vCPUs (AMD EPYC).", "Our DFT code, r²SCAN DFPT Γ-point phonons, permittivity and Born charges with their ground state (12 atoms, 32 k-points, further k-points of its own for the field's response): 67 s on 16 vCPUs (AMD EPYC).", "Our DFT code, r²SCAN DFPT Γ-point phonons with their ground state (12 atoms, 5×5×5 k-mesh): 1.8 min on 16 vCPUs (AMD EPYC).", "pydefect, finite-size charge corrections, 14 runs: 2 to 3 s each on 4 vCPUs, summing to 31 s.", "Its runs, timed or not, include those on the perfect crystal, and any on an element, but not those behind its hull of competing phases."]}}